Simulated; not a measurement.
{"formula": "Nb2CAs", "space_group": "P6_3/mmc", "property": "relaxed structure and ground state", "method": {"name": "revPBE+D3", "program": "dft", "in_general": "The crystal is relaxed with density functional theory in a plane-wave PAW code, using revPBE+D3, with spin. That is revPBE, a GGA functional, with the D3(BJ) correction for dispersion forces. DFT starts from a learned potential's guess (PET-MAD or PET-OMat) where that lies near the starting structure, and from the starting structure too where the guess goes far. A few collinear magnetic orders are tried wherever a moment survives, and the relaxation keeps the starting symmetry unless such an order lowers it. All this is at 0 K, for perfectly ordered crystals, without zero-point energy, spin–orbit coupling or a Hubbard U."}, "values": {"volume_Å3_per_atom": 13.75, "density_g_per_cm3": 8.23, "formation_energy_eV_per_atom": -0.746, "band_gap_eV": 0.0, "magnetic_order": "none"}, "structure": {"cell": {"a": 3.272, "c": 11.866}, "sites": [["Nb", "4f", "1/3", "2/3", 0.5952], ["C", "2a", 0, 0, 0], ["As", "2c", "1/3", "2/3", 0.25]], "relaxed_in": "revPBE+D3", "starting_structure": "a calculated one from the Materials Project", "before_relaxation": {"space_group": "P6_3/mmc", "cell": {"a": 3.357, "c": 11.932}, "sites": [["Nb", "4f", "1/3", "2/3", 0.5947], ["C", "2a", 0, 0, 0], ["As", "2c", "1/3", "2/3", 0.25]]}}, "notes_on_the_results": {"notes": ["Relaxed Nb₂CAs: space group P6_3/mmc, 8 atoms in the primitive cell, 13.75 Å³ per atom, 8.23 g/cm³", "Neighbours: Nb has 3 C at 2.20 Å, 3 As at 2.64 Å and 9 Nb (3 at 2.94 and 6 at 3.27 Å) [NbC₃As₃ octahedron, angles 77 to 96°]. C has 6 Nb at 2.20 Å. As has 6 Nb at 2.64 Å.", "Formation energy: −0.746 eV per atom, from bcc Nb (space group Im-3m), graphite (space group P6_3/mmc) and grey As (space group R-3m).", "Magnetism: no moments. No lower state came from starting with parallel spins.", "Band gap (revPBE+D3): none, so it is a metal. The density of states at the Fermi level, averaged over about 0.1 eV, is 0.38 per eV per atom."]}, "run_times": {"this_calculation": ["revPBE+D3 single point, 5 runs (8 atoms): from 3 s (363 k-points, light settings) to 11 s (363 k-points, spin-polarised, light settings) on 4 vCPUs, summing to 30 s.", "revPBE+D3 relaxation, 2 runs (8 atoms): 16 s (484 k-points, 6 steps) and 44 s (1,125 k-points, 4 steps) on 4 vCPUs.", "revPBE+D3 single point with band energies (8 atoms, 576 k-points, bands at 184 k-points): 12 s on 4 vCPUs (AMD EPYC).", "s-dftd3, D3 dispersion energies at several volumes (8 atoms): 1 s on 4 vCPUs (AMD EPYC).", "Together these used 6.9 vCPU-minutes."]}}